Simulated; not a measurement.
{"formula": "AgBiVO5", "space_group": "P-1", "property": "effective masses", "method": {"name": "r²SCAN without spin–orbit coupling or phonons, as the bare bands' conductivity masses, averaged over each edge's carriers at 300 K", "program": "The DFT code and BoltzTraP2 26.3.1"}, "notes": ["A carrier's mass is the harmonic mean over directions.", "The distance to the next band is the least at one k-point, among the states within 0.1 eV of the edge.", "The moments are held in their order, which a real crystal may have lost at 300 K. Another order, even of nearly the same energy, can halve or double a heavy mass.", "Values are capped at 50 mₑ. A heavier mass is only rough, and the interpolation's noise can make it far too light.", "The remaining notes are on the crystal's structure and ground state.", "r²SCAN can choose the wrong magnetic order, or give one to a crystal that really has none."], "caution": "Some of these results are doubtful; see the notes after them.", "values": {"electron_mass_mₑ": 13, "electron_masses_by_direction_mₑ": {"at 3° from a": 5.2, "at 7° from b": 32, "at 2° from the normal to the ab plane": "over 50"}, "electron_density_of_states_mass_mₑ": 11, "effective_density_of_conduction_states_at_300_K_per_cm3": 8.7e+20, "distance_to_the_next_conduction_band_of_its_spin_eV": 0.0, "hole_mass_mₑ": 5.1, "hole_masses_by_direction_mₑ": {"at 17° from a": 2.5, "at 8° from b": 5.8, "at 2° from the normal to the ab plane": "over 50"}, "hole_density_of_states_mass_mₑ": 7.1, "effective_density_of_valence_states_at_300_K_per_cm3": 4.8e+20, "distance_to_the_next_valence_band_of_its_spin_eV": 0.0}, "structure": {"cell": {"a": 5.496, "b": 6.958, "c": 7.067, "alpha": 103.74, "beta": 113.06, "gamma": 98.73}, "sites": [["Ag", "2i", 0.188, 0.1431, 0.2754], ["Bi", "2i", 0.4087, 0.7455, 0.9878], ["V", "2i", 0.1529, 0.674, 0.3701], ["O", "2i", 0.0741, 0.4194, 0.2075], ["O", "2i", 0.1386, 0.2872, 0.6375], ["O", "2i", 0.2393, 0.9847, 0.9055], ["O", "2i", 0.2858, 0.8436, 0.2625], ["O", "2i", 0.3917, 0.7112, 0.6324]], "relaxed_in": "r²SCAN", "starting_structure": "a calculated one from the Open Quantum Materials Database"}, "ground_state": {"method": "r²SCAN", "program": "dft", "energy_above_hull_meV_per_atom": 56, "magnetic_order": "antiferromagnetic"}, "notes_on_the_results": {"notes": ["Electrons: 5.18 mₑ at 3° from a, 32.2 at 7° from b and 92 at 2° from the normal to the ab plane, with a harmonic mean of 12.8. Their density-of-states mass, with all bands and valleys, is 10.6 mₑ. At the edge's own wavevector, the next band of its spin lies 0.12 eV higher. Among the states within 0.1 eV of the edge, that vertical distance falls to zero.", "Holes: 2.55 mₑ at 17° from a, 5.85 at 8° from b and 52 at 2° from the normal to the ab plane, with a harmonic mean of 5.15. Their density-of-states mass, with all bands and valleys, is 7.15 mₑ. At the edge's own wavevector, the next band of its spin lies 0.11 eV lower. Among the states within 0.1 eV of the edge, that vertical distance falls to zero.", "The gap of these bands, 0.66 eV, is well under HSE06's, 1.86, so their edges may be other states than the real ones, or have other shapes.", "The magnetic cell is twice as large as the crystal's primitive cell. That folds the bands, so the next band can be the same one, brought from another wavevector.", "The remaining notes are on the crystal's structure and ground state.", "The ground state's band edges weren't searched for again with spin–orbit coupling, so its gap with that may be too wide.", "Without a U, the gap in r²SCAN of a compound with moments on an open d shell can be several times too narrow."], "on_the_method": {"known_error": "We have no test on magnets or on bands as narrow as its electrons' and holes', whose masses depend strongly on the functional, and whose real carriers often hop as small polarons."}}, "run_times": {"this_property": ["r²SCAN single point with band energies, 7 runs (32 atoms, 120 k-points, spin-polarised): from 39 s (bands at 1 k-point) to 2.1 min (bands at 160 k-points) on 16 vCPUs (AMD EPYC), summing to 11 min.", "BoltzTraP2, band interpolation and Boltzmann transport (32 atoms, 12 bands, 310 irreducible k-points): 5 s on 4 vCPUs (Intel Xeon).", "Together these used 2.9 vCPU-hours."]}}